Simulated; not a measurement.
{"formula": "In2AlP3", "space_group": "I-4m2", "property": "Pockels effect", "method": {"name": "r²SCAN perturbation theory for χ⁽²⁾, the Raman tensors, the Born charges and the vibrations at Γ, in a clamped cell at 0 K and at low optical frequency", "program": "The DFT code, with our own scripts for combining those by Veithen, Gonze and Ghosez's formula", "known_error": "In our tests on ten bulk crystals with gaps over 1.5 eV in r²SCAN, a main entry was typically 16% from the measured one and 0.6 to 1.3 times it, but three or four times off against films of AlN and GaN, and other entries were rougher."}, "notes": ["r is in Voigt's notation, with x, y and z along a, b and c. Symmetry gives the entries that aren't listed, and all change sign in the inverted crystal.", "Each largest value is over all polarisations of the light and directions of the field. The field's sense, which isn't given, is the one that makes r positive, and its parts' signs follow that.", "A field E changes the refractive index n by −n³rE/2.", "The remaining notes are on the crystal's structure and ground state.", "The gap in r²SCAN is typically 20 to 30% too narrow, by our tests."], "values": {"largest_r_pm_per_V": 2.03, "largest_n3r_pm_per_V": 52.3, "largest_n3r_over_the_permittivity_along_the_field_pm_per_V": 4.58, "of_the_largest_r": {"light_polarised": "at θ = 53° from z and φ = 0° from x", "field": "at θ = 59° from z and φ = 0° from x", "electrons_part_pm_per_V": 2.53, "ions_part_pm_per_V": -0.5, "clamped_permittivity_along_the_field": 11.4, "vibrations_that_give_most": [{"frequency_cm-1": 310, "part_pm_per_V": -0.4, "kinetic_energy": "83% on P and 17% on In"}, {"frequency_cm-1": 112, "part_pm_per_V": 0.16, "kinetic_energy": "41% on P, 41% on Al and 18% on In"}, {"frequency_cm-1": 329, "part_pm_per_V": -0.13, "kinetic_energy": "85% on P and 12% on In"}]}, "r_pm_per_V": {"r51": -1.8, "r13": -1.66}, "electrons_parts_pm_per_V": {"r51": -2.19, "r13": -2.2}, "ions_parts_pm_per_V": {"r51": 0.39, "r13": 0.55}, "refractive_indices_for_light_polarised": {"across c": 2.951, "along c": 2.961}}, "structure": {"cell": {"a": 4.067, "c": 17.308}, "sites": [["In", "4e", 0, 0, 0.3377], ["Al", "2a", 0, 0, 0], ["P", "2c", 0, 0.5, 0.25], ["P", "4f", 0, 0.5, 0.5737]], "relaxed_in": "r²SCAN", "starting_structure": "a calculated one, made by putting other elements into a structure from the Materials Project or the Crystallography Open Database and relaxing it with the learned potential PET-OMat"}, "ground_state": {"method": "r²SCAN", "program": "dft", "energy_above_hull_meV_per_atom": 15, "magnetic_order": "none"}, "notes_on_the_results": {"notes": ["The electrons' response keeps r²SCAN's own gap, which is about 1.8 eV on its k-mesh, though a mesh can miss the band edges. The cell is clamped, as above its acoustic resonances, so the part that a piezoelectric strain adds is left out.", "The product n³r is largest for about the same light and field as r.", "The ratio of n³r to the clamped permittivity along the field is largest for about the same light and field as r."]}, "run_times": {"this_property": ["r²SCAN DFPT Raman tensors and χ⁽²⁾ with their ground state (6 atoms, 64 k-points, 512-point k-mesh for the density and further k-points of its own for the field's response): 2.8 min on 16 vCPUs (AMD EPYC).", "r²SCAN DFPT Γ-point phonons, permittivity and Born charges with their ground state (6 atoms, 100 k-points, 600-point k-mesh for the density and further k-points of its own for the field's response): 53 s on 4 vCPUs (Intel Xeon 6975P-C).", "Together these used 49 vCPU-minutes."]}}